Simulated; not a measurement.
{"formula": "CaY3In2", "space_group": "Pmma", "property": "surface energy and work function", "of": {"face": "(1 0 0)", "terminations": ["half a plane of CaY, with Y2In2 at 1.71 Å beneath it as cut", "half a plane of CaY, with Y2In2 at 1.71 Å beneath it as cut"]}, "method": {"name": "r²SCAN on a slab", "program": "dft", "known_error": "In our r²SCAN tests on four faces of Fe and Ni, work functions were 0.25 to 1.0 eV too low, and Fe's mean surface energy matched measurement; other magnets' are untested."}, "notes": ["The slab was started in the crystal's magnetic order, and no other was tried at the face.", "The surface stress is rough: in our test on one face of a metal, it went from 0.8 to 1.9 N/m with the mesh and the thickness.", "The moments are sizes, for each element's outermost atoms, however deep those lie. Each is within a sphere whose radius is about 0.4 of its atom's shortest bond, so a change in that bond at the face changes the value by that alone.", "The cut leaves half of one plane on each side, and a face that ends in a whole plane can have very different values.", "The cut breaks 13.8 Y–In (3.41 to 3.55 Å), 7.9 Y–Y (3.41 to 3.56 Å), 5.9 Ca–In (3.56 to 3.59 Å), 5.9 Ca–Y (3.55 Å) and 2.0 Ca–Ca (3.41 Å) bonds per nm², for the two new faces together.", "The slab's two sides end in the same planes, but their atoms may lie differently, so its energy and stress are their means, and any pair of numbers has one for each.", "The slab is bare and stoichiometric. A learned potential (PET-OMat) chose its cut and starting positions, from which r²SCAN relaxed it, with its middle held. A reconstruction may have been missed, and no other thickness was tried.", "The remaining notes are on the crystal's structure and ground state.", "r²SCAN can give a metal moments that are too large, or that the real one lacks, and can choose the wrong order."], "values": {"mean_surface_energy_J_per_m2": 1.02, "work_function_eV": [2.77, 2.82], "mean_tensile_surface_stress_averaged_over_directions_N_per_m": 0.8, "outer_atoms_move_out_from_slab_middle_A": [{"Ca": 0.16, "Y": -0.13}, {"Ca": 0.15, "Y": -0.13}], "moment_within_spheres_of_topmost_atoms_μB": [{"Y": 0.48}, {"Y": 0.49}], "their_moment_within_spheres_in_the_crystal_μB": [{"Y": 0.37}, {"Y": 0.37}]}, "structure": {"cell": {"a": 6.824, "b": 5.386, "c": 9.388}, "sites": [["Ca", "2a", 0, 0, 0], ["Y", "2d", 0, 0.5, 0.5], ["Y", "2e", 0.25, 0, 0.3315], ["Y", "2f", 0.25, 0.5, 0.8324], ["In", "2e", 0.25, 0, 0.663], ["In", "2f", 0.25, 0.5, 0.1681]], "relaxed_in": "r²SCAN", "starting_structure": "a calculated one from the Alexandria database", "slab": {"atoms": 48, "thickness_A": 13.6, "surface_cell": {"a": 5.39, "b": 18.78, "gamma": 90.0}}}, "ground_state": {"method": "r²SCAN", "program": "dft", "energy_above_hull_meV_per_atom": 0, "magnetic_order": "antiferromagnetic"}, "notes_on_the_results": {"notes": ["Another cut of this face gives 0.99 J/m², as the mean of its two sides."]}, "run_times": {"this_property": ["The learned potential PET-OMat, first guess at the structure, which DFT may not use (24 atoms): 7 s on 4 vCPUs (AMD EPYC).", "The learned potential PET-OMat, screening and relaxations of candidate slabs, 3 runs (at most 96 atoms): from 43 s (1 face) to 4.1 min (14 faces) on 16 vCPUs (Intel Xeon), summing to 5.9 min.", "r²SCAN relaxation in a fixed cell, 8 runs (spin-polarised, cell with vacuum): from 90 s (24 atoms, 42 k-points, 5 steps) to 38 min (96 atoms, 6 k-points, 13 steps) on 16 vCPUs, summing to 74 min.", "r²SCAN single point, 8 runs (spin-polarised): from 81 s (24 atoms, 330 k-points) to 28 min (96 atoms, 15 k-points, cell with vacuum) on 16 vCPUs, summing to 70 min.", "Together these used 40 vCPU-hours.", "These runs were for 5 cuts of its faces together."]}}